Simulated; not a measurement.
{"kind": "the pinning of a ferroelectric domain wall by a point defect", "material": "Hf₀.₅Zr₀.₅O₂ (ordered, in planes that alternate along c)", "phase": "the polar orthorhombic phase (Pca2₁), with its long axis a, its polar and spacer layers of oxygen stacked along b, and its polar axis c. Its non-polar parent is taken as the cubic fluorite", "condition": "on its own relaxed lattice", "wall": "180° wall on (100), with the tetragonal pattern reversed and the polar layers in register", "domains": "B is A under the operation (a,b,−c) about a cation's site of the cubic fluorite. The tetragonal pattern is the oxygen columns' alternating shift along a.", "route": "As the wall moves, the threefold oxygens pass through the cations' plane, into the next tetrahedron along c.", "defect": "Y in place of Hf, with a charge of −1", "site": "at (0, 0, 0) of the non-polar parent's cell", "method": "Plane-wave PAW DFT at 0 K, with no applied field and no zero-point energy, in our DFT code, whose builds are named with the runs below. The main method is r²SCAN+rVV10, on whose forces the structures were relaxed. The periodic cell has 192 sites and two walls, and is 42 Å long. Its vectors are held at the clean cell's, midway through a step. The defect repeats every 7.1 Å along the wall, one to 51 Å², and every energy is for that area. A uniform background balances its charge, with no correction. Its images make a charged sheet, whose field can attract a wall that is more polarisable than a domain. One wall was put at 6 places, 2.6 Å apart. At each, the defect began on its own site, wherever the switching had carried that, and its diffusion wasn't searched. Deep in a domain the defect lies 11.8 Å or more from either wall. Each time DFT relaxed it, the learned potential PET-MAD then relaxed 11 shaken copies, and DFT tried the lowest other forms that it found, and those from the wall's other places, if any. PET-MAD also relaxed up to 12 starts each time with one nearby oxygen moved by about 1 Å. DFT tried up to three low forms from those, and any like forms from the other places, short of a hop, which lowered none of the structures. A wall's stated distance leaves out any slide or lean of under a fifth of a step. At its lowest place, the host's moves and any empty site count from a clean cell whose wall lies only about there, which can shift them by 0.1 Å or more. A climbing elastic band joins each place to the next. It began on the clean wall's path, and on another too where PET-MAD found a lower one from other orders of the moving rows. The values in r²SCAN, PBEsol, LDA and HSE06 are single points on the main method's structures, stretched to each one's own lattice, which tend to agree better than separate relaxations would. Our DFT code's energies are on a shifted 2×2×1 k-mesh, at a cutoff of 540 eV (510 in HSE06). Its search for lower electronic states was on for each of those points, which were closed shells, without spin.", "numerical_checks": "For 55 cases in AlN, GaN and ZnO, a cell of 1.5 or 2 times the area, with longer columns, changed 54 bindings by 0.012 eV on average (7% of their mean size, and 0.15 eV at most, though some under 0.04 eV rose by half or more), and one by 0.22 eV, or 46% (GaN's N vacancy with a charge of +3, which took another form in the wider cell). But the barrier through the defect, less the clean wall's, fell in 46 of the 47 that have one, on average by about 100% of its mean size, and in nine enough to change its sign. For three defects in PbTiO₃, at 2.25 times the area, those two changes were 27% and 87%. For six at HfO₂'s Pbca wall, at twice the area, they were 7% and 104%, and for a charged vacancy the second changed sign. At another of HfO₂'s (010) walls three bindings fell by 8 to 38%, most for a charged vacancy that had held the wall partway through a step. So barriers, and such bindings, hold only for the cell that is named. Other walls of fluorites, and the niobates, hadn't been compared so. In 16 cases VASP's bindings on the same structures differed by 4% on average. Three times as many shaken copies changed none of 15 defects in AlN, HfO₂ and PbTiO₃ by over 1 meV, but shakes can miss a lower form altogether. Only fluorites can have had such starts, and the method says if they did. ", "series": ["The 180° wall on (100), with the tetragonal pattern reversed and the polar layers in register, moving so that the threefold oxygens pass through the cations' plane, into the next tetrahedron along c, in Hf₀.₅Zr₀.₅O₂ (ordered, in planes that alternate along c), on its own relaxed lattice, with a defect at (0, 0, 0) of the non-polar parent's cell, in a supercell of 192 sites, changing the defect", "The 180° wall on (100), with the tetragonal pattern reversed and the polar layers in register, moving so that the threefold oxygens pass through the cations' plane, into the next tetrahedron along c, with Y in place of a cation, with a charge of −1, at (0, 0, 0) of the non-polar parent's cell, in a supercell of 192 sites, changing the crystal"], "lab_check": "No measured wall energy, barrier or binding energy was found for HfO₂ or ZrO₂, so these values are unchecked. Of the first twelve 180° walls calculated in Hf₀.₅Zr₀.₅O₂, the main method's lowest is the one that is locally Pbca, which is the one that has been imaged (PMC8814215). That is a weak test, since earlier calculations agree. A preprint's line scans find more La at two of HfO₂'s walls than in the domains (arXiv:2603.15041), and our mark, set beforehand, was that La paired with a vacancy binds by over 0.05 eV at more than half of the walls. It does so at four of the six that were calculated, one of them by only 0.07 eV, and the other two give no binding, since the vacancy hops. That too is weak, as it tests only a sign, and our rule for telling a hop was settled after those runs.", "frame": "The wall lies in the xy plane, with the domain A above it and B below, and a step moves it upwards, so that B grows. From the non-polar parent, A's cations are shifted against its anions towards +x, and B's towards −x, and at a 90° wall both towards +z as well. A row is a line of atoms along x.", "meanings": "The binding energy is how far the lowest of the wall's places lies below the defect deep in the domain that it prefers. It's about zero or negative for a defect that repels the wall. The highest climb is the largest rise from any place to a later one as the wall passes, where steps beyond those calculated are taken to have the clean barrier.", "binding_energy_eV": {"r²SCAN+rVV10": 0.113, "r²SCAN": 0.111, "PBEsol": 0.101, "LDA": 0.111, "HSE06": 0.111}, "energy_deep_in_B_less_that_deep_in_A_eV": {"r²SCAN+rVV10": 0.004, "r²SCAN": 0.004, "PBEsol": 0.004, "LDA": 0.002, "HSE06": 0.007}, "clean_wall's_barrier_eV": {"r²SCAN+rVV10": 0.112, "r²SCAN": 0.105, "PBEsol": 0.116, "LDA": 0.138, "HSE06": 0.106}, "barrier_of_the_step_through_the_defect_upwards_and_downwards_eV": {"r²SCAN+rVV10": [0.018, 0.17], "r²SCAN": [0.02, 0.18], "PBEsol": [0.025, 0.169], "LDA": [0.025, 0.165], "HSE06": [0.031, 0.201]}, "highest_climb_to_pass_the_defect_upwards_and_downwards_eV": {"r²SCAN+rVV10": [0.261, 0.261], "r²SCAN": [0.251, 0.252], "PBEsol": [0.253, 0.247], "LDA": [0.284, 0.276], "HSE06": [0.253, 0.254]}, "agreement": "The methods agree on the sign of the defect's binding energy to the wall, and span 11% of the largest value. The methods include one that is about zero for the barrier of the step through the defect, as the mean of its two directions, less the clean wall's, and span 123% of the largest value. The methods agree on the sign of the highest climb to pass the defect, in the harder direction, less the clean wall's barrier, and span 9% of the largest value.", "as_the_wall_passes": {"states": ["defect deep in A", "wall 6.5 Å below the defect", "top of band 1", "wall 3.9 Å below the defect", "top of band 2", "wall 1.2 Å below the defect", "top of band 3", "wall 1.4 Å above the defect", "top of band 4", "wall 4.0 Å above the defect", "top of band 5", "wall 6.6 Å above the defect", "defect deep in B"], "energies_eV": {"r²SCAN+rVV10": [0.0, 0.016, 0.148, 0.032, 0.134, 0.039, 0.057, -0.113, 0.148, 0.015, 0.1, -0.01, 0.004], "r²SCAN": [0.0, 0.017, 0.141, 0.034, 0.132, 0.05, 0.069, -0.111, 0.14, 0.019, 0.092, -0.01, 0.004], "PBEsol": [0.0, 0.015, 0.146, 0.032, 0.138, 0.043, 0.068, -0.101, 0.151, 0.016, 0.101, -0.009, 0.004], "LDA": [0.0, 0.014, 0.165, 0.03, 0.152, 0.03, 0.054, -0.111, 0.173, 0.011, 0.12, -0.011, 0.002], "HSE06": [0.0, 0.018, 0.143, 0.038, 0.139, 0.06, 0.09, -0.111, 0.141, 0.022, 0.09, -0.01, 0.007]}}, "in_r²SCAN+rVV10": {"clean_wall_energy_mJ_per_m2": 250, "single_domain": {"lattice_Å": {"a": 5.251, "b": 5.039, "c": 5.063}, "change_of_polarisation_as_the_wall_passes_by_Berry_phases_µC_per_cm2": 134.4}, "deep_in_A": {"Y in place of Hf": {"distances_to_the_nearest_counter_ions_Å": [2.15, 2.22, 2.26, 2.28, 2.29, 2.33, 2.34, 3.2], "Bader_charge": 2.24}, "furthest_move_of_a_host_atom": "O, by 0.19 Å"}, "deep_in_B": {"Y in place of Hf": {"distances_to_the_nearest_counter_ions_Å": [2.15, 2.22, 2.26, 2.28, 2.29, 2.33, 2.34, 3.21], "Bader_charge": 2.24}, "furthest_move_of_a_host_atom": "O, by 0.19 Å"}, "at_the_lowest_of_the_wall's_places": {"Y in place of Hf": {"distances_to_the_nearest_counter_ions_Å": [2.15, 2.2, 2.2, 2.3, 2.34, 2.37, 2.58, 2.96], "Bader_charge": 2.24}, "furthest_move_of_a_host_atom": "O, by 0.25 Å"}}, "from_the_last_filled_level_to_the_first_empty_one_on_the_k-mesh_deep_in_A_deep_in_B_and_at_the_lowest_place_eV": {"about": "The charged sheet bends the bands across this cell, which can narrow these by 1 eV or more, and in a squat cell its images can widen them. So they're neither the crystal's gap nor a lone defect's level.", "r²SCAN+rVV10": [4.07, 4.06, 3.76], "HSE06": [5.11, 5.11, 4.79], "with_the_walls_and_no_defect": {"r²SCAN+rVV10": 4.36, "HSE06": 5.48}}, "structure_in_r²SCAN+rVV10": {"about": "The atoms within 3.9 Å of the defect at the lowest of the wall's places, in Å from it.", "atoms": ["Y 0.000 0.000 0.000", "O -0.619 -1.901 -0.787", "O 1.282 1.001 -1.477", "O 0.315 -0.870 1.995", "O -1.387 1.344 1.251", "O -1.315 1.082 -1.604", "O 1.210 1.630 1.227", "O 2.398 -0.839 0.449", "O -2.819 -0.799 0.410", "O 1.832 -1.718 -2.078", "Zr 2.329 0.028 2.317", "O -0.459 3.265 -0.763", "Zr -2.510 2.351 -0.296", "Zr 2.514 2.355 -0.312", "Hf 0.034 2.360 -2.594", "Hf -0.166 2.359 2.649", "Zr -2.751 0.042 2.307", "O -0.644 -0.975 -3.449", "Zr -2.549 -2.684 -0.312", "Zr 2.553 -2.688 -0.296", "Hf -0.017 -2.722 -2.557", "Hf -0.164 -2.669 2.649", "O 1.159 -3.454 1.155", "Zr 2.502 0.008 -2.918", "Zr -2.533 0.025 -2.924"]}, "run_times": ["r²SCAN+rVV10 relaxation of the unit cell in our DFT code, with starts or steps proposed by the learned potential PET-MAD, and its Berry phases (12 atoms): 55 s on 8 vCPUs (AMD EPYC).", "r²SCAN+rVV10 relaxations and elastic bands of a clean wall in our DFT code, with starts or steps proposed by the learned potential PET-MAD and a rough term for long-range fields (96 atoms): 1,049 s on 16 vCPUs (AMD EPYC).", "r²SCAN+rVV10 single points in our DFT code, with a search for lower electronic states, 3 runs (96 to 192 atoms): 514 to 1,942 s each on 16 vCPUs (AMD EPYC, AMD EPYC 9R45, Intel Xeon).", "r²SCAN+rVV10 relaxations and elastic bands of the clean wall in the defect's cell, in our DFT code, with starts or steps proposed by the learned potential PET-MAD (192 atoms): 2,527 s on 32 vCPUs (AMD EPYC).", "r²SCAN+rVV10 relaxations of the defect with the wall at one place, in our DFT code, with starts or steps proposed by the learned potential PET-MAD, 8 runs (192 atoms): 215 to 1,690 s each on 16 vCPUs (AMD EPYC, Intel Xeon).", "r²SCAN+rVV10 relaxations in our DFT code, where the defect's forms at the wall's places differed, from each other's: 6 s on 16 vCPUs (AMD EPYC).", "a search by the learned potential PET-MAD for forms of the defect with one anion moved far, and r²SCAN+rVV10 relaxations in our DFT code of any low ones, 8 runs (192 atoms): 104 to 812 s each on 16 vCPUs (AMD EPYC, Intel Xeon).", "r²SCAN+rVV10 elastic bands of one step of the wall, in our DFT code, with starts or steps proposed by the learned potential PET-MAD, 5 runs (192 atoms): 1,378 to 1,985 s each on 16 vCPUs (Intel Xeon, Intel Xeon 6975P-C).", "r²SCAN relaxation of the unit cell in our DFT code, with starts or steps proposed by the learned potential PET-MAD, and its Berry phases (12 atoms): 61 s on 8 vCPUs (AMD EPYC).", "r²SCAN single points in our DFT code, with a search for lower electronic states, 2 runs (192 atoms): 1,567 to 1,830 s each on 16 vCPUs (AMD EPYC, AMD EPYC 9R45).", "PBEsol relaxation of the unit cell in our DFT code, with starts or steps proposed by the learned potential PET-MAD, and its Berry phases (12 atoms): 62 s on 8 vCPUs (AMD EPYC).", "PBEsol single points in our DFT code, with a search for lower electronic states, 2 runs (192 atoms): 370 to 1,043 s each on 16 vCPUs (Intel Xeon, Intel Xeon Platinum 8488C).", "LDA relaxation of the unit cell in our DFT code, with starts or steps proposed by the learned potential PET-MAD, and its Berry phases (12 atoms): 55 s on 8 vCPUs (AMD EPYC).", "LDA single points in our DFT code, with a search for lower electronic states, 2 runs (192 atoms): 613 to 1,020 s each on 16 vCPUs (Intel Xeon, Intel Xeon Platinum 8488C).", "HSE06 relaxation of the unit cell in our DFT code, with starts or steps proposed by the learned potential PET-MAD (12 atoms): 60 s on 8 vCPUs (AMD EPYC).", "HSE06 single points in our DFT code, with a search for lower electronic states (192 atoms): 3,895 s on 32 vCPUs (AMD EPYC).", "HSE06 single points in our DFT code, with a search for lower electronic states (192 atoms): 296 s on one H100."]}